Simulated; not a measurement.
{"formula": "Mg3Rh4Ga", "space_group": "R-3m", "property": "optical response and colour of a metal", "method": {"name": "r²SCAN", "program": "dft", "known_error": "In our tests on 21 metals, its reflectance near 633 nm missed the measured one by 4 percentage points in the median, but by 19 to 28 in copper, TiN and AuAl₂, and in an earlier test by 38 in VN."}, "notes": ["The spectrum is that of independent particles, without local fields or spin–orbit coupling. The free electrons' damping isn't calculated, but taken as 0.1 eV. The transitions between bands are smeared by 0.1 eV, and their lifetimes, which would smooth peaks and dips, are left out.", "A reflectance is a flat surface's at normal incidence, and the colour is that of its mirror reflection in daylight. They and ε are means over polarisations. The film is free-standing and has that mean ε, and the sunlight is AM1.5G. The sphere is far smaller than the wavelength, and a value for a range is a mean over photon energy.", "The lowest plasmon is taken as the first energy at which ε₁ rises through zero with an ε₂ under 2, or under 5 if that zero is sharp. The strongest peak of energy loss can lie far higher. Over 8 eV ε₁ often grazes zero, so the plasmon can be many eV wide, and another zero could have counted. Its energy hasn't been tested against measurement."], "values": {"unscreened_plasma_energy_of_free_electrons_eV": 6.13, "polarisation_of_plasmon_and_onset": "none, as they are those of the mean ε", "lowest_plasmon_eV": 16.77, "interband_onset_eV": null, "reflectance_percent": {"450 nm": 50, "550 nm": 51, "633 nm": 53, "650 nm": 53}, "permittivity_at_633_nm": {"ε1": -3.6, "ε2": 13}, "interband_ε2": {"0.5 eV": 48, "0.75 eV": 22, "1 eV": 15, "1.25 eV": 11, "1.5 eV": 10, "2 eV": 13, "3 eV": 9.9, "5 eV": 6.8}, "plasmonic_quality_−ε1/ε2_at_633_nm": 0.27, "colour_CIELAB": {"L*": 77, "a*": 2, "b*": 1, "C*": 2}, "sunlight_absorbed_by_an_opaque_piece_percent": 35, "daylight_through_a_10_nm_film_percent": 33, "width_of_hyperbolic_range_eV": 0.0, "absorption_of_a_small_sphere_in_water_um2_per_um3": {"400 to 700 nm": 22, "700 to 1350 nm": 7.1}, "mean_interband_ε2_from_800_to_2500_nm": 18}, "structure": {"cell": {"a": 4.326, "c": 21.188}, "sites": [["Mg", "3a", 0, 0, 0], ["Mg", "6c", 0, 0, 0.2515], ["Rh", "6c", 0, 0, 0.1281], ["Rh", "6c", 0, 0, 0.3785], ["Ga", "3b", 0, 0, 0.5]], "relaxed_in": "r²SCAN", "starting_structure": "a calculated one from the Alexandria database"}, "ground_state": {"method": "r²SCAN", "program": "dft", "energy_above_hull_meV_per_atom": 0, "magnetic_order": "none"}, "notes_on_the_results": {"notes": ["The free electrons' plasma energy is 6.13 eV (6.1 across c and 6.2 along c). The mean ε₁ first rises through zero at 4.49 eV, but with an ε₂ of 4.7 that is too damped to count as a plasmon. With such a loss a zero counts only if its width is under a fifth of its energy, and this one's width is 2.75 eV. The lowest zero that is sharp, or has little loss, is the plasmon at 16.77 eV.", "Up to 8 eV, the mean ε₂ of the transitions between bands has local peaks of 13 at 2.0 eV and 7.3 at 5.2 eV. It is already over 1 at 0.3 eV, the lowest energy that is looked at, so no onset is given. A clear window, in which it stays under 1 just above the plasmon, is looked for only where the plasmon lies under 5 eV.", "Between 0.5 and 5 eV, a small sphere of it in water absorbs with its most prominent peak at 4.27 eV, where its cross-section for each volume is 68 μm² per μm³ and ε is −0.73 + 5.1i. The sphere's plasmon needs ε₁ near −3.5 and a small ε₂.", "From 6.48 eV to 6.90 eV, ε₁ is negative for one polarisation and positive for another. But to count as hyperbolic it has to be larger in size than ε₂ in both, and no such range is 0.05 eV wide. Within that stretch it comes nearest at 6.62 eV, where ε is 0.22 + 3.6i across c and −0.23 + 3.8i along c."]}, "run_times": {"this_property": ["r²SCAN single point with independent-particle optics (8 atoms, 500 k-points, 113 bands, k·p interpolation between the k-points): 81 s on 4 vCPUs (AMD EPYC)."]}}